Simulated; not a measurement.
{"formula": "Fe2Ni3Ir5", "space_group": "C2/m", "property": "Bader charges", "method": {"name": "r²SCAN, with Bader's analysis of the density", "program": "our DFT code", "known_error": "In our tests on over 100 crystals, our DFT code's and VASP's mean charges of an element differed by 0.01 e in the median, and by about 0.3 e at most, in perchlorates, where our DFT code's match a calculation with all the electrons."}, "notes": ["Sites are numbered by element in the order of the structure's list, and are given only where an element's atoms differ by 0.05 e or more.", "A Bader charge is not an oxidation state: in a salt it's usually smaller, and in an alloy it also counts how the atoms share the space.", "Our own script averages the atoms' charges, and gives any maximum of the density on a bond between two like atoms of a non-metal or metalloid to those atoms.", "Electrons between the atoms, as in an electride, count as an atom's unless the density has a maximum there.", "The values leave out spin–orbit coupling.", "The remaining notes are on the crystal's structure and ground state.", "r²SCAN puts the magnetic metals Cr, Fe and Co too low in energy beside many of their compounds, so one that has been made can seem unstable, most of all where that element is among its competing phases.", "r²SCAN can give a metal moments that are too large, or that the real one lacks, and can choose the wrong order."], "structure": {"cell": {"a": 8.304, "b": 3.651, "c": 8.437, "beta": 90.76}, "sites": [["Fe", "4i", 0.1945, 0, 0.3968], ["Ni", "2a", 0, 0, 0], ["Ni", "4i", 0.1058, 0, 0.696], ["Ir", "2d", 0, 0.5, 0.5], ["Ir", "4i", 0.299, 0, 0.105], ["Ir", "4i", 0.4045, 0, 0.7981]], "relaxed_in": "r²SCAN", "starting_structure": "a calculated one from the Alexandria database"}, "values": {"mean_charges_e": {"Fe": 0.71, "Ni": 0.17, "Ir": -0.39}, "charges_of_unlike_sites_e": {"Ni1": 0.3, "Ni2": 0.1, "Ir1": -0.74, "Ir2": -0.26, "Ir3": -0.34}, "mean_basin_volumes_Å3": {"Fe": 9.7, "Ni": 10.1, "Ir": 15.6}}, "ground_state": {"method": "r²SCAN", "program": "our DFT code", "energy_above_hull_meV_per_atom": 31, "magnetic_order": "antiferromagnetic"}, "run_times": {"this_property": ["Our DFT code, r²SCAN single point with Bader charges (20 atoms, 405 k-points, spin-polarised): 3.0 min on 16 vCPUs (AMD EPYC)."]}}